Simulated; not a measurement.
{"series": "Interstitial H inside the electrode, for monoclinic HfO₂ between electrodes, by the electrode", "what_changes": "the electrode", "about": "These values are gathered from the members' own records, and the series may have further members that aren't given here. A pair of members is compared in the methods that have both. The methods disagree on it if two put it in opposite orders, each by more than any stated margin, and it's otherwise too close to tell if one is within that margin. Signs are counted likewise. A percentage is null where the mean size is within the margin. Agreement between methods doesn't show that they're right.", "quantities": [{"quantity": "the formation energy at the electrode's Fermi level, with atoms from their elements, in eV", "methods_and_checks": ["Plane-wave PAW DFT, with waves that fade out about a cutoff of 510 eV and end at 561, a shifted 2×2×1 k-mesh and 0.2 eV of Gaussian smearing, extrapolated to none. The meta-GGA r²SCAN relaxed all the atoms, and so did the screened hybrid HSE06 for a defect that was put over 3.5 Å into the oxide. The other values, with the meta-GGA LAK's and the GGA PBEsol's, are single points on r²SCAN's structures. Each functional's last run had a search for lower electronic states, and a free spin unless a note says otherwise. A hybrid gives the oxide the widest gap of these, and is the least suited to the metal. Against 10 measured barriers for electrons, in stacks with stoichiometric interfaces, HSE06 was 1.34 eV off on average (42% of their size), mostly too low. That failed our check, as it did no better between like cases than predicting no change. Against 8 measured barriers for electrons, in stacks with oxidised interfaces, HSE06 was 0.80 eV off on average (25% of their size), mostly too low. That failed our check, as it did no better between like cases than predicting no change. A defect's shift of the barrier had the measured sign in 9 of 9 cases in HSE06, as a median over sites, though 7 of those medians were under 0.1 eV. No formation energy or size of a shift was checked. The members also differ in their sites' own bonding. Each stack has its own density, of 6 to 11 × 10¹³ defects per cm², and no energy is corrected to a lone defect."], "members": [{"member": "Mo(110) with 5.6 more O per nm², on the oxide's (010) face, 3.3 Å inside the electrode from interface 1", "HSE06": 0.33, "LAK": 0.49, "r²SCAN": 0.41, "PBEsol": 0.23}, {"member": "Mo(110), on the oxide's (010) face, 3.2 Å inside the electrode from interface 1", "HSE06": 0.34, "LAK": 0.5, "r²SCAN": 0.42, "PBEsol": 0.22}, {"member": "Pt(111), on the oxide's (010) face, 3.8 Å inside the electrode from interface 1", "note": "It's only metastable here: a relaxation in which the atom left this region gave a lower formation energy, of about 0.21 eV in r²SCAN. With a free spin HSE06 makes a false magnet of this electrode (0.34 μB on its average atom), so its values here have no spin. With a free spin LAK makes a false magnet of this electrode (0.29 μB on its average atom), so its values here have no spin.", "HSE06": 0.18, "LAK": 0.51, "r²SCAN": 0.38, "PBEsol": 0.23}, {"member": "TaC(001), on the oxide's (001) face, 3.8 Å inside the electrode from interface 2", "note": "The electrode has drawn O outwards, so that the oxide's outer layers are rebuilt and have O vacancies of their own. ", "HSE06": 1.79, "LAK": 1.99, "r²SCAN": 1.77, "PBEsol": 1.54}, {"member": "TaN(001), on the oxide's (001) face, 3.3 Å inside the electrode from interface 1", "note": "In r²SCAN the bonding also changed over 5 Å from the defect (Ta24–N46), which is particular to this model, and the bands' shifts include that dipole. The clean oxide has filled states of its own in its gap, 0.5 eV under the Fermi level in r²SCAN. The electrode has drawn O outwards, so that the oxide's outer layers are rebuilt and have O vacancies of their own. ", "HSE06": 0.75, "LAK": 0.82, "r²SCAN": 0.79, "PBEsol": 0.76}, {"member": "TiN(001) with 3.7 more O per nm², on the oxide's (010) face, 2.7 Å inside the electrode from interface 1", "note": "The defect's forces on r²SCAN's structure reach 0.7 eV/Å in PBEsol, so a relaxation of its own would lower that energy. ", "HSE06": 2.31, "LAK": 2.45, "r²SCAN": 2.29, "PBEsol": 1.96}, {"member": "TiN(001) with 7.5 more O per nm², on the oxide's (010) face, 3.9 Å inside the electrode from interface 2", "note": "It's only metastable here: a relaxation in which the atom left this region gave a lower formation energy, of about 1.23 eV in r²SCAN. The defect's forces on r²SCAN's structure reach 0.7 eV/Å in PBEsol, so a relaxation of its own would lower that energy.", "HSE06": 2.05, "LAK": 2.24, "r²SCAN": 2.1, "PBEsol": 1.78}, {"member": "TiN(001), on the oxide's (010) face, 3.1 Å inside the electrode from interface 1", "note": "The clean oxide has filled states of its own in its gap, 0.6 eV under the Fermi level in r²SCAN. The electrode has drawn O outwards, so that the oxide's outer layers are rebuilt and have O vacancies of their own. ", "HSE06": 2.38, "LAK": 2.46, "r²SCAN": 2.35, "PBEsol": 2.08}, {"member": "TiN(111), on the oxide's (001) face, 2.8 Å inside the electrode from interface 1", "note": "In PBEsol the oxide's inner atoms hold a little charge at the Fermi level, in the tails of the electrode's states or in states of their own.", "LAK": 2.35, "r²SCAN": 2.28, "PBEsol": 2.07}, {"member": "Ti₃AlC(001), on the oxide's (001) face, 4.1 Å inside the electrode from interface 1", "note": "In PBEsol the oxide's inner atoms hold a little charge at the Fermi level, in the tails of the electrode's states or in states of their own. With a free spin HSE06 makes a false magnet of this electrode (0.12 μB on its average atom), so its values here have no spin.", "HSE06": 0.02, "LAK": 0.12, "r²SCAN": -0.01, "PBEsol": -0.22}, {"member": "W(110) with 5.6 more O per nm², on the oxide's (010) face, 3.3 Å inside the electrode from interface 1", "HSE06": 0.79, "LAK": 0.97, "r²SCAN": 0.8, "PBEsol": 0.58}, {"member": "W(110), on the oxide's (010) face, 3.8 Å inside the electrode from interface 1", "HSE06": 0.78, "LAK": 0.97, "r²SCAN": 0.79, "PBEsol": 0.57}], "agreement": {"margin": 0.05, "all methods": {"on_each_member's_sign": {"agree": 11, "disagree": 1}, "on_each_pair's_order": {"agree": 57, "disagree": 3, "too_close_to_tell": 6}}, "r²SCAN against LAK": {"on_each_member's_sign": {"agree": 11, "disagree": 0, "too_close_to_tell": 1}, "on_each_pair's_order": {"agree": 58, "disagree": 0, "too_close_to_tell": 8}, "mean_difference": -0.125, "mean_absolute_difference_as_percent_of_the_mean_size": 9.5, "mean_absolute_difference_in_changes_between_members_as_percent_of_their_mean_size": 6.1}, "PBEsol against LAK": {"on_each_member's_sign": {"agree": 11, "disagree": 1}, "on_each_pair's_order": {"agree": 57, "disagree": 3, "too_close_to_tell": 6}, "mean_difference": -0.339, "mean_absolute_difference_as_percent_of_the_mean_size": 25.6, "mean_absolute_difference_in_changes_between_members_as_percent_of_their_mean_size": 12.7}, "HSE06 against LAK": {"on_each_member's_sign": {"agree": 10, "disagree": 0, "too_close_to_tell": 1}, "on_each_pair's_order": {"agree": 48, "disagree": 0, "too_close_to_tell": 7}, "mean_difference": -0.164, "mean_absolute_difference_as_percent_of_the_mean_size": 13.3, "mean_absolute_difference_in_changes_between_members_as_percent_of_their_mean_size": 7.8}}}, {"quantity": "the shift of the electron barrier at the nearer interface, scaled in proportion to 10¹⁴ defects per cm², in eV", "methods_and_checks": ["Plane-wave PAW DFT, with waves that fade out about a cutoff of 510 eV and end at 561, a shifted 2×2×1 k-mesh and 0.2 eV of Gaussian smearing, extrapolated to none. The meta-GGA r²SCAN relaxed all the atoms, and so did the screened hybrid HSE06 for a defect that was put over 3.5 Å into the oxide. The other values, with the meta-GGA LAK's and the GGA PBEsol's, are single points on r²SCAN's structures. Each functional's last run had a search for lower electronic states, and a free spin unless a note says otherwise. A hybrid gives the oxide the widest gap of these, and is the least suited to the metal. Against 10 measured barriers for electrons, in stacks with stoichiometric interfaces, HSE06 was 1.34 eV off on average (42% of their size), mostly too low. That failed our check, as it did no better between like cases than predicting no change. Against 8 measured barriers for electrons, in stacks with oxidised interfaces, HSE06 was 0.80 eV off on average (25% of their size), mostly too low. That failed our check, as it did no better between like cases than predicting no change. A defect's shift of the barrier had the measured sign in 9 of 9 cases in HSE06, as a median over sites, though 7 of those medians were under 0.1 eV. No formation energy or size of a shift was checked. The members also differ in their sites' own bonding. Each stack has its own density, of 6 to 11 × 10¹³ defects per cm², and no energy is corrected to a lone defect."], "members": [{"member": "Mo(110) with 5.6 more O per nm², on the oxide's (010) face, 3.3 Å inside the electrode from interface 1", "HSE06": -0.01, "LAK": -0.01, "r²SCAN": -0.01, "PBEsol": -0.01}, {"member": "Mo(110), on the oxide's (010) face, 3.2 Å inside the electrode from interface 1", "HSE06": -0.03, "LAK": -0.03, "r²SCAN": -0.03, "PBEsol": -0.03}, {"member": "Pt(111), on the oxide's (010) face, 3.8 Å inside the electrode from interface 1", "note": "It's only metastable here: a relaxation in which the atom left this region gave a lower formation energy, of about 0.21 eV in r²SCAN. With a free spin HSE06 makes a false magnet of this electrode (0.34 μB on its average atom), so its values here have no spin. With a free spin LAK makes a false magnet of this electrode (0.29 μB on its average atom), so its values here have no spin.", "HSE06": 0.02, "LAK": 0.02, "r²SCAN": 0.02, "PBEsol": 0.02}, {"member": "TaC(001), on the oxide's (001) face, 3.8 Å inside the electrode from interface 2", "note": "The electrode has drawn O outwards, so that the oxide's outer layers are rebuilt and have O vacancies of their own. ", "HSE06": 0.01, "LAK": 0.01, "r²SCAN": 0.01, "PBEsol": 0.01}, {"member": "TaN(001), on the oxide's (001) face, 3.3 Å inside the electrode from interface 1", "note": "In r²SCAN the bonding also changed over 5 Å from the defect (Ta24–N46), which is particular to this model, and the bands' shifts include that dipole. The clean oxide has filled states of its own in its gap, 0.5 eV under the Fermi level in r²SCAN. The electrode has drawn O outwards, so that the oxide's outer layers are rebuilt and have O vacancies of their own. ", "HSE06": 0.0, "LAK": 0.0, "r²SCAN": 0.0, "PBEsol": 0.0}, {"member": "TiN(001) with 3.7 more O per nm², on the oxide's (010) face, 2.7 Å inside the electrode from interface 1", "note": "The defect's forces on r²SCAN's structure reach 0.7 eV/Å in PBEsol, so a relaxation of its own would lower that energy. ", "HSE06": 0.0, "LAK": -0.02, "r²SCAN": -0.02, "PBEsol": -0.02}, {"member": "TiN(001) with 7.5 more O per nm², on the oxide's (010) face, 3.9 Å inside the electrode from interface 2", "note": "It's only metastable here: a relaxation in which the atom left this region gave a lower formation energy, of about 1.23 eV in r²SCAN. The defect's forces on r²SCAN's structure reach 0.7 eV/Å in PBEsol, so a relaxation of its own would lower that energy.", "HSE06": -0.05, "LAK": -0.03, "r²SCAN": -0.03, "PBEsol": -0.03}, {"member": "TiN(001), on the oxide's (010) face, 3.1 Å inside the electrode from interface 1", "note": "The clean oxide has filled states of its own in its gap, 0.6 eV under the Fermi level in r²SCAN. The electrode has drawn O outwards, so that the oxide's outer layers are rebuilt and have O vacancies of their own. ", "HSE06": 0.02, "LAK": 0.02, "r²SCAN": 0.02, "PBEsol": 0.02}, {"member": "TiN(111), on the oxide's (001) face, 2.8 Å inside the electrode from interface 1", "note": "In PBEsol the oxide's inner atoms hold a little charge at the Fermi level, in the tails of the electrode's states or in states of their own.", "LAK": 0.05, "r²SCAN": 0.03, "PBEsol": 0.03}, {"member": "Ti₃AlC(001), on the oxide's (001) face, 4.1 Å inside the electrode from interface 1", "note": "In PBEsol the oxide's inner atoms hold a little charge at the Fermi level, in the tails of the electrode's states or in states of their own. With a free spin HSE06 makes a false magnet of this electrode (0.12 μB on its average atom), so its values here have no spin.", "HSE06": -0.01, "LAK": 0.0, "r²SCAN": 0.0, "PBEsol": 0.0}, {"member": "W(110) with 5.6 more O per nm², on the oxide's (010) face, 3.3 Å inside the electrode from interface 1", "HSE06": 0.0, "LAK": 0.0, "r²SCAN": 0.0, "PBEsol": 0.0}, {"member": "W(110), on the oxide's (010) face, 3.8 Å inside the electrode from interface 1", "HSE06": -0.02, "LAK": -0.02, "r²SCAN": -0.02, "PBEsol": -0.02}], "agreement": {"margin": 0.02, "all methods": {"on_each_member's_sign": {"agree": 3, "disagree": 0, "too_close_to_tell": 9}, "on_each_pair's_order": {"agree": 24, "disagree": 0, "too_close_to_tell": 42}}, "r²SCAN against LAK": {"on_each_member's_sign": {"agree": 3, "disagree": 0, "too_close_to_tell": 9}, "on_each_pair's_order": {"agree": 28, "disagree": 0, "too_close_to_tell": 38}, "mean_difference": -0.00167, "mean_absolute_difference_as_percent_of_the_mean_size": null, "mean_absolute_difference_in_changes_between_members_as_percent_of_their_mean_size": 12.3}, "PBEsol against LAK": {"on_each_member's_sign": {"agree": 3, "disagree": 0, "too_close_to_tell": 9}, "on_each_pair's_order": {"agree": 28, "disagree": 0, "too_close_to_tell": 38}, "mean_difference": -0.00167, "mean_absolute_difference_as_percent_of_the_mean_size": null, "mean_absolute_difference_in_changes_between_members_as_percent_of_their_mean_size": 12.3}, "HSE06 against LAK": {"on_each_member's_sign": {"agree": 2, "disagree": 0, "too_close_to_tell": 9}, "on_each_pair's_order": {"agree": 16, "disagree": 0, "too_close_to_tell": 39}, "mean_difference": -0.000909, "mean_absolute_difference_as_percent_of_the_mean_size": null, "mean_absolute_difference_in_changes_between_members_as_percent_of_their_mean_size": 40.7}}}]}